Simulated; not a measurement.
{"formula": "BaTeSe", "space_group": "Amm2", "property": "band gap", "method": {"name": "HSE06, without phonons or spin–orbit coupling, but for the values that name the coupling", "program": "dft", "known_error": "In our tests HSE06 closed several narrow gaps, of up to 0.3 eV, and an optical one of 0.75 eV. A zero can also be false where the real crystal has a lower symmetry."}, "notes": ["The calculation keeps the crystal's symmetry, so it could miss a gap that needs orbitals or charges to order, or atoms to pair."], "structure": {"cell": {"a": 4.275, "b": 5.595, "c": 16.948}, "sites": [["Ba", "2a", 0, 0, 0], ["Ba", "2a", 0, 0, 0.2929], ["Te", "2b", 0.5, 0, 0.469], ["Te", "2b", 0.5, 0, 0.653], ["Se", "2b", 0.5, 0, 0.1467], ["Se", "2b", 0.5, 0, 0.8131]], "relaxed_in": "r²SCAN+rVV10", "starting_structure": "a calculated one from the Alexandria database"}, "values": {"band_gap_eV": 0.0, "band_gap_with_spin_orbit_eV": 0.0}, "ground_state": {"method": "r²SCAN+rVV10", "program": "dft", "energy_above_hull_meV_per_atom": 103, "band_gap_eV": 0.0, "band_gap_with_spin_orbit_eV": 0.0, "magnetic_order": "none"}, "notes_on_the_results": {"notes": ["When HSE06 is made self-consistent with spin–orbit coupling, there is still no gap."]}, "run_times": {"this_property": ["HSE06 single point with band energies (6 atoms, 105 k-points, bands at 7 k-points): 40 s on 16 vCPUs (Intel Xeon).", "r²SCAN+SOC single point with band energies (6 atoms, 120 k-points, with a search for the band edges over many further k-points): 10 s on 16 vCPUs (AMD EPYC).", "HSE06+SOC single point with band energies (6 atoms, 105 k-points, bands at 4 k-points): 8.8 min on 16 vCPUs (Intel Xeon).", "r²SCAN single point, 2 runs (6 atoms): 13 s (48 k-points) and 45 s (432 k-points) on 4 vCPUs (Intel Xeon).", "r²SCAN single point with band energies (6 atoms, 240 k-points, bands at 182 k-points): 16 s on 16 vCPUs (Intel Xeon).", "Together these used 2.7 vCPU-hours."]}}